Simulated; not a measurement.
{"formula": "Ba2UVS6", "space_group": "Fm-3m", "property": "magnetic ground state among collinear orders", "method": {"name": "r²SCAN", "program": "dft", "known_error": "On compounds of Ce, Yb and the actinides in our tests, it told rightly whether a magnet has a net moment or is an antiferromagnet in 29 of 41, and gave moments to 30 of 43 that have no magnetic order. Its competing phases and elements may have used any of our builds. Put on one zero, their energies agreed within 0.13 meV per atom in nine of ten, but about one magnetic run in fifty ended in another state."}, "notes": ["The moments are spins alone, and a site's is that within a sphere whose radius is about 0.4 of its atom's shortest bond.", "The values with spin–orbit coupling rest on a further run, with no atom moved and the spins started along c. All the others leave it out. A small change in an actinide's spin doesn't show that the coupling matters little.", "The polarisation is averaged over about 0.1 eV.", "A partly filled 5f shell has several states in r²SCAN, and a calculation can end in one that is up to 0.1 eV per atom above the lowest, with another gap and another ranking of the magnetic orders.", "The moments on uranium are the spins alone, without the orbital moment, which opposes the spin and is usually as large or larger. The real moments on uranium, and their order, may be quite different, or they may vanish.", "The fillings of the 5f orbitals in these states weren't compared, so some of the difference between them may not be a coupling of the spins.", "Without a U, r²SCAN can turn an insulating sulfide or selenide with moments into a metal, as r²SCAN did GaV₄S₈ in our tests, though most such metals had no gap in HSE06 either.", "r²SCAN can give a metal moments that are too large, or that the real one lacks, and can choose the wrong order."], "caution": "Some of these results are doubtful; see the notes after them.", "values": {"magnetic_order": "ferromagnetic", "kind_of_order_is_decided_in_this_method": true, "net_moment_μB_per_formula_unit": 3.0, "magnetisation_T": 0.14, "site_moments_μB": {"U": 1.26, "V": 1.56, "S": -0.06}, "spin_polarisation_at_fermi_level_percent": 100, "whole_band_gap_of_the_insulating_spin_eV": 1.62, "with_spin_orbit": {"sizes_of_spin_moments_μB": {"U": 0.87, "V": 1.73}, "net_spin_moment_μB_per_formula_unit": 2.89}, "without_it_on_the_same_k_points": {"sizes_of_spin_moments_μB": {"U": 1.25, "V": 1.57}, "net_spin_moment_μB_per_formula_unit": 3.0}, "list_of_orders": [{"order": "parallel spins", "energy_meV_per_magnetic_atom": 0}, {"order": "spins opposed in 1/6 of the U–V pairs at 4.97 Å", "energy_meV_per_magnetic_atom": 21}, {"order": "spins opposed in 2/3 of the U–V pairs at 4.97 Å", "energy_meV_per_magnetic_atom": 22}, {"order": "U opposed to V (spins opposed in all of the U–V pairs at 4.97 Å) (1.0 μB on U)", "energy_meV_per_magnetic_atom": 26}]}, "structure": {"cell": {"a": 9.935}, "sites": [["Ba", "8c", 0.25, 0.25, 0.25], ["U", "4a", 0, 0, 0], ["V", "4b", 0.5, 0.5, 0.5], ["S", "24e", 0.2588, 0, 0]], "relaxed_in": "r²SCAN", "starting_structure": "a calculated one from the Alexandria database"}, "ground_state": {"method": "r²SCAN", "program": "dft", "energy_above_hull_meV_per_atom": 17}, "notes_on_the_results": {"notes": ["By their coarse meshes of k-points, the list's energies can be several meV off.", "The pairs that S bridges at over 140° are U–S–V at 4.97 Å (180°).", "This is the lowest state found from seven collinear starts. The list's distances and energies, per U or V atom, are from rougher runs with fewer k-points, on the structure relaxed from parallel spins. An order that turns over less often, as with two layers up and two down, or unevenly, as with one spin in four, lies closer to parallel spins, at +16.6 meV per U or V atom with the full k-points, but isn't counted as the best other state. The list leaves out further states, from +32 up.", "The V ions lie on a symmetry axis and, by a rough count from the net moment, may have their d level partly filled, and no run started from a Jahn–Teller distortion that alternates from ion to ion. So r²SCAN could have missed a gap that needs such a distortion, or an order of the orbitals or charges.", "It is a half-metal, with its gap in the minority spin. r²SCAN puts the filled 5f levels of uranium too high and the empty ones too low, which can close a gap, and then makes its magnetic order and spin polarisation unreliable."]}}